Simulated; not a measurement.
{"formula": "Li3(NH3)12AsSe4", "space_group": "I-43m", "property": "spin–orbit splittings at the band edges", "method": {"name": "r²SCAN with spin–orbit coupling", "program": "dft", "known_error": "In our tests on 11 semiconductors with no atom heavier than tellurium, r²SCAN's split-off energies were typically 5% under the measured ones (in Carrier and Wei, arXiv:cond-mat/0403409), while its gaps are usually too narrow, and its spin splittings have had only one test against measurement (Sakano et al., arXiv:1205.3005)."}, "notes": ["The bands, and so the gap, were made self-consistent with spin–orbit coupling, with no atom moved.", "The remaining notes are on the crystal's structure and ground state.", "In a crystal of molecules, the gap in r²SCAN+rVV10 was typically 35 to 45% narrower than by G₀W₀ in our tests."], "values": {"r²SCAN_gap_without_the_coupling_eV": 2.34, "r²SCAN_gap_with_the_coupling_eV": 2.29, "valence_top_at": "P", "conduction_bottom_at": "P", "valence_split_off_energy_eV": 0.19, "valence_spin_splitting_meV": 0, "conduction_spin_splitting_meV": 0}, "structure": {"cell": {"a": 10.242}, "sites": [["Li", "6b", 0, 0.5, 0.5], ["As", "2a", 0, 0, 0], ["N", "24g", 0.1204, 0.1204, 0.3869], ["H", "24g", 0.0919, 0.0919, 0.2956], ["H", "48h", 0.1081, 0.2189, 0.3894], ["Se", "8c", 0.3692, 0.3692, 0.3692]], "relaxed_in": "r²SCAN+rVV10", "starting_structure": "a measured one from the Crystallography Open Database"}, "ground_state": {"method": "r²SCAN+rVV10", "program": "dft", "energy_above_hull_meV_per_atom": 0, "magnetic_order": "none"}, "notes_on_the_results": {"notes": ["Without the coupling, the valence edge at P is a threefold level. With it, the edge there is fourfold, counting spins, and a twofold level lies 188 meV lower, which is the split-off energy.", "Without the coupling, the conduction edge isn't a threefold level that lies clear of the other bands, so it gets no split-off energy.", "Spins at the valence edge: the band's two branches lie within 1 meV of each other. The edge is a valley away from the k-points at which time reversal makes them meet, so it has no linear coefficient.", "Spins at the conduction edge: the band's two branches lie within 1 meV of each other. The edge is a valley away from the k-points at which time reversal makes them meet, so it has no linear coefficient.", "The remaining notes are on the crystal's structure and ground state.", "Its volume ends 7% smaller than in the measured structure from which it began. The calculation leaves out thermal and zero-point expansion."]}, "run_times": {"this_property": ["r²SCAN single point (56 atoms, 3×3×3 k-mesh): 18 s on 4 vCPUs (Intel Xeon).", "r²SCAN single point (56 atoms, 5×5×5 k-mesh): 18 s on 16 vCPUs (Intel Xeon).", "r²SCAN single point with band energies, 3 runs (56 atoms, 3×3×3 k-mesh): from 14 s (bands at 12 k-points) to 15 s (bands at 22 k-points) on 16 vCPUs (Intel Xeon), summing to 43 s.", "r²SCAN+SOC single point with band energies (56 atoms, 3×3×3 k-mesh, with a search for the band edges over many further k-points): 1.8 min on 16 vCPUs (Intel Xeon).", "Together these used 46 vCPU-minutes."]}}